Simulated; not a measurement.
{"formula": "HfRh", "space_group": "Pm-3m", "property": "sound speeds, the Debye temperature, and rough estimates of the thermal conductivity", "method": {"name": "Christoffel's equation for sound, starting from the crystal as relaxed in BEEF-vdW", "program": "VASP 6.6.1", "run_in": "BEEF-vdW", "by_quantity": ["Debye temperature, longitudinal speed of sound, transverse speed of sound: BEEF-vdW, from the elastic constants"], "in_general": "The elastic constants, from strained cells in the ground state's own method, give the speeds and the Debye temperature. Cahill's model gives the conductivity of a glass, and Slack's formula a rough one for the crystal, with no scattering calculated and the anharmonicity guessed from Poisson's ratio. In our test on 51 measured crystals, with r²SCAN's elastic constants, Slack's was typically off by a factor of 2.6, either way. The ground state's own program gives the stresses. Our own scripts fit the elastic constants to them, and apply the published formulas."}, "values": {"longitudinal_sound_speed_of_a_polycrystal_in_km/s": 3.99, "shear_sound_speed_of_a_polycrystal_in_km/s": 1.42, "Debye_mean_of_the_sound_speeds_in_km/s": 1.54, "highest_sound_speed_in_any_direction_in_km/s": 4.34, "lowest_sound_speed_in_any_direction_in_km/s": 0.79, "acoustic_impedance_of_a_polycrystal_in_MRayl": 52.9, "Debye_temperature_from_the_elastic_constants_in_K": 177, "least_lattice_thermal_conductivity_at_300_K_by_Cahill's_model_in_W/(m_K)": 0.53, "lattice_thermal_conductivity_at_300_K_by_Slack's_formula_in_W/(m_K)": null}, "structure": {"cell": {"a": 3.278}, "sites": [["Hf", "1a", 0, 0, 0], ["Rh", "1b", 0.5, 0.5, 0.5]], "relaxed_in": "BEEF-vdW", "starting_structure": "a measured one from the Crystallography Open Database"}, "notes_on_the_results": {"notes": ["Sound, from the elastic constants by VASP's BEEF-vdW: in a polycrystal 3.99 km/s lengthwise and 1.42 in shear, from a bulk modulus of 176 GPa, a shear modulus of 26.7 GPa and a density of 13.26 g/cm³. Its acoustic impedance is 52.9 MRayl.", "The three waves' speeds in km/s are 3.75, 2.05 and 2.05 along a. Over all directions they range from 0.79 to 4.34.", "Debye temperature: 177 K, from a mean speed of 1.54 km/s, which is over the single crystal's directions and weights the slowest waves most.", "Cahill's model gives 0.53 W/(m K) at 300 K for the conductivity that its lattice would have as a glass, which is roughly the least that it could have.", "In BEEF-vdW it is a metal, whose electrons carry and scatter heat, so Slack's estimate is left out."]}, "run_times": {"this_calculation": ["The learned potential PET-OMat, finite-difference Hessian to precondition DFT's relaxation, 2 runs (2 atoms): 1 s each on 4 vCPUs (AMD EPYC).", "VASP, BEEF-vdW relaxation in a fixed cell for the elastic constants, 2 runs (2 atoms, 25×25×25 k-mesh, 1 step): 4.3 to 5.1 min each on 16 vCPUs (AMD EPYC).", "Together these used 2.5 vCPU-hours."]}}